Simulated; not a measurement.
{"formula": "Ba5Sb2O2", "space_group": "C2/m", "property": "relaxed structure and formation energy", "method": {"name": "r²SCAN+rVV10", "program": "dft"}, "notes": ["A learned potential took the relaxation's first steps, and DFT finished it. No distortion of lower symmetry was looked for, except any that an order of spins or orbitals brings, so the crystal may be unstable against one.", "The values with spin–orbit coupling rest on a further run, with no atom moved. All the others leave it out.", "The hull is built from a list of measured and predicted phases of these elements, in the same method. Most of those were relaxed by a learned potential and then loosely by DFT, which in a few left the potential's cell as it was.", "A label such as Ba1 counts that element's sites, in the structure's order.", "The formation energy is relative to bcc Ba, rhombohedral Sb and O₂ molecules.", "The gap in r²SCAN+rVV10 is typically 20 to 30% too narrow, by our tests."], "values": {"formation_energy_eV_per_atom": -1.944, "energy_above_hull_meV_per_atom": 95, "cohesive_energy_eV_per_atom": 4.44, "band_gap_eV": 1.3, "gap_is_direct": false, "least_direct_gap_eV": 1.35, "density_g_per_cm3": 5.3, "volume_Å3_per_atom": 33.49, "magnetic_order": "none", "formation_energy_with_spin_orbit_eV_per_atom": -1.946, "band_gap_with_spin_orbit_eV": 1.26, "least_direct_gap_with_spin_orbit_eV": 1.29, "dimensions_of_bonding": 3, "is_polar": false, "nearest_neighbours_Å": {"Ba–O": 2.5, "Ba–Sb": 3.45}, "neighbours": {"Ba1": "2 O at 2.65 Å (180° apart) and 4 Sb at 3.67 Å", "Ba2": "1 O at 2.50 Å and 3 Sb (1 at 3.45 and 2 at 3.48 Å) [BaOSb₃, with angles of 84, 100, 106 and 126°]", "Ba3": "3 O (1 at 2.54 and 2 at 2.79 Å), 2 Sb at 3.60 and 3.69 Å and 4 Ba (2 at 3.68 and 2 at 3.76 Å)", "Sb": "7 Ba at 3.45 to 3.69 Å", "O": "5 Ba at 2.50 to 2.79 Å [OBa₅ trigonal bipyramid]"}, "lowest_mixture_of_other_formulas": [{"formula": "Ba4Sb2O", "space_group": "I4mm", "share_of_atoms": 0.778, "formation_energy_eV_per_atom": -1.814, "structure_is_by_analogy": true}, {"formula": "BaO", "space_group": "Fm-3m", "share_of_atoms": 0.222, "formation_energy_eV_per_atom": -2.831, "structure_is_from": "the Materials Project"}], "energy_above_that_mixture_meV_per_atom": 95}, "structure": {"cell": {"a": 14.133, "b": 5.565, "c": 7.988, "beta": 106.33}, "sites": [["Ba", "2a", 0, 0, 0], ["Ba", "4i", 0.145, 0, 0.5697], ["Ba", "4i", 0.3307, 0, 0.1038], ["Sb", "4i", 0.3993, 0, 0.7032], ["O", "4i", 0.1601, 0, 0.8885]], "relaxed_in": "r²SCAN+rVV10", "before_relaxation": {"source": "a calculated one from the Alexandria database", "space_group": "C2/m", "cell": {"a": 14.561, "b": 5.687, "c": 8.073, "beta": 107.57}, "sites": [["Ba", "2a", 0, 0, 0], ["Ba", "4i", 0.149, 0, 0.5672], ["Ba", "4i", 0.3351, 0, 0.0955], ["Sb", "4i", 0.4003, 0, 0.7012], ["O", "4i", 0.16, 0, 0.888]]}}, "notes_on_the_results": {"notes": ["Through its 2 O, Ba1 shares corners with 8 Ba (Ba–O–Ba 92 to 121°). Through its 1 O, Ba2 shares corners with 4 Ba (Ba–O–Ba 91 to 120°). Through its 3 O, Ba3 shares edges with 2 Ba, and corners with 8 Ba (Ba–O–Ba 91 to 175°). That count leaves out Sb.", "Another structure of this formula, one from Alexandria in space group P4/mmm, lies 53 meV per atom below the crystal. That structure has a formation energy of −1.997 eV per atom and 33.1 Å³ per atom, and is listed with 9 atoms in its primitive cell. On its own mesh of k-points, that structure's gap is 0.6 eV in r²SCAN+rVV10 (a full calculation, which looks between those k-points, may find it up to 1 eV narrower, or closed).", "No moments survive from a start with parallel spins.", "The band gap is indirect, from a point near k = (0, 0.5, 0) to a point near k = (1, 0.18, 0). The least direct gap lies at a point near k = (1, 0.2, 0). Here k is in the reciprocal axes of the conventional cell."], "on_the_method": {"known_error": "On compounds with a large volume per atom in our tests, it missed measured formation enthalpies by 0.06 eV per atom and volumes by 1.7% on average. Its competing phases and elements may have used any of our builds. Put on one zero, their energies agreed within 0.13 meV per atom in nine of ten, but about one magnetic run in fifty ended in another state."}}, "run_times": {"relaxation_and_ground_state": ["The learned potential PET-MAD, first guess at the structure, which DFT may not use (9 atoms): 13 s on 4 vCPUs (AMD EPYC).", "r²SCAN+rVV10 single point, 3 runs (9 atoms): from 10 s (30 k-points) to 19 s (120 k-points) on 4 vCPUs (AMD EPYC), summing to 42 s.", "r²SCAN+rVV10 relaxation (9 atoms, 36 k-points, 6 steps): 9 s on 16 vCPUs (AMD EPYC).", "r²SCAN+rVV10 single point with band energies (9 atoms, 36 k-points, bands at 79 k-points): 9 s on 16 vCPUs (AMD EPYC).", "r²SCAN+rVV10 single point with band energies, 2 runs (9 atoms, 36 k-points): 15 s (bands at 15 k-points) and 17 s (bands at 37 k-points) on 4 vCPUs (AMD EPYC).", "r²SCAN+rVV10+SOC single point with band energies (9 atoms, 30 k-points, bands at 12 k-points): 14 s on 16 vCPUs (AMD EPYC).", "Together these used 14 vCPU-minutes."]}}